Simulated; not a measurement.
{"material": "amorphous SiO₂/largely crystalline HfO₂ with an oxide layer of 75% Mo and 25% Gd", "family": "dipole layers between amorphous silica and largely crystalline hafnia", "design": {"dopant": "Mo", "codopant": "Gd", "share": 25}, "added_cations_1e14_per_cm2": {"Gd": 1.81, "Mo": 5.44}, "method": "Learned potentials made this structure. NEP89 quenched the two films, and PET-MAD relaxed them, and then, with every mass set to 25 u, melted the middle of the stack at 5000 K, held it at 3200 K for 4.5 ps, cooled it to 1400 K in 9 ps and then to 100 K, and relaxed it. r²SCAN in VASP at 420 eV (PAW, Γ point, dipole correction) then relaxed it for up to 12 steps, towards 0.12 eV/Å. Atoms tagged 0 stayed where the potentials put them, and those tagged 2 moved as one body. A threshold shift is the vacuum step of a blank, which is the same stack with a layer of HfO₂, less this stack's. The learned potential is poor for open 4f shells, so it melted Y in place of Gd, and only the DFT relaxation tells the two apart. There Gd is trivalent, with its 4f electrons held in the core, so their levels are left out of the gap. Our DFT code has no PAW file of Eu, Gd or Yb with 4f in the core, so VASP calculated these cells. The undoped ones are our DFT code's.", "check_against_measurements": "This method missed its check: for six elements, differences between mean shifts were 0.32 V off, where 0.25 was allowed and predicting no change gives 0.44. That supports a large change's direction, and not its size. The other quantities are unchecked. Measured with Gd alone, in other stacks: about −0.35 V from a cap of unknown dose, though +0.11 V without the gate's silicon overlayer (Caraveo-Frescas et al., Applied Physics Letters, 2012). No measured shift was compared for Mo.", "limits": "There is no silicon channel, gate metal or fixed charge, and the layer was put at the interface by hand. The potentials have no explicit long-range electrostatics. PET-MAD's energies favour large dipoles more than r²SCAN's do, so it probably exaggerates differences between layers. The slab's free faces can set its gap. The melt's height is fixed by an assumed volume for each oxide, which the added thickness mostly repeats.", "note": "This is one small glass. Its step scatters from glass to glass by 0.6 to 1.2 V, depending on the layer, so only the mean of many is a prediction. A state's shares are of its weight inside VASP's PAW spheres, and another division would give other shares.", "zero_of_the_shifts": "The blank only adds HfO₂ to HfO₂, which should shift nothing, yet its vacuum step lies 0.26 ± 0.05 V from that of the stack with no layer, for an unknown cause. So the zero of these shifts is unsure by about that much, and those from the blank were mostly more negative than the measured ones.", "threshold_shift_of_all_cells_V": {"mean": -0.372, "standard_error": 0.076, "cells": 127, "mean_from_the_stack_with_no_layer": -0.111}, "r2SCAN": {"vacuum_step_hafnia_less_silica_eV": -0.644, "slab_gap_eV": 1.873, "highest_filled_state_shares": {"O": 0.95, "Si": 0.0, "Hf": 0.05, "Mo": 0.0, "Gd": 0.0}, "lowest_empty_state_shares": {"O": 0.25, "Si": 0.0, "Hf": 0.01, "Mo": 0.72, "Gd": 0.02}, "threshold_shift_V": -0.24, "largest_force_left_eV_per_angstrom": 0.252, "dopants": {"Gd": {"effective_coordination_number": 5.25, "oxygen_bond_angstrom": 2.26, "share_of_its_oxygens_on_Si": 0.1, "share_of_its_oxygens_on_Hf": 0.2}, "Mo": {"effective_coordination_number": 3.9, "oxygen_bond_angstrom": 1.775, "share_of_its_oxygens_on_Si": 0.05, "share_of_its_oxygens_on_Hf": 0.27}}, "Si_O_Si_bridges": 47, "oxygens_on_one_Si": 2, "O_O_bonds": 0}, "structure_from_the_learned_potentials": {"cell_angstrom": [10.5, 10.5, 30.0], "elements": "O Si O O O O Si O O O Si O O Si O O Si Si Si O O Si O O O Si Si O Si O O O Si O O Si Si O O Si O Si O Si O O O O Si Si O O Si O O Si O O Si O O O O O O O Si O O O Si O O O Hf O O O O O Hf O O Hf O O Hf O O O Hf O O O Hf O O O Hf O Hf O O O O O O O O O O O Hf O O Hf Hf Hf O O Hf O O Hf Hf Hf Hf Hf Hf Hf O O O Hf Hf Hf O O O O O O Hf O O O Mo O O O O O O Mo O Gd O O O O O Mo Gd O O O O Mo O Mo O O Mo", "tags": "01001000101100110111010010110011010010011000100000010010000101110110111111221222111211221221211221211122211212222211212222212122211111112111121211111111111111111111111111111", "positions_angstrom": [[7.891, 5.193, 6.15], [9.372, 1.827, 10.231], [6.822, 0.282, 7.88], [1.609, 0.13, 7.831], [1.845, 1.71, 10.115], [0.536, 1.276, 5.709], [8.693, 3.921, 6.814], [8.406, 7.182, 7.852], [3.601, 9.062, 11.814], [0.491, 7.145, 7.744], [8.874, 4.652, 9.919], [7.852, 1.733, 9.694], [2.058, 3.404, 5.2], [9.74, 7.282, 8.79], [9.751, 6.03, 9.892], [7.091, 9.114, 9.791], [4.563, 2.6, 8.089], [2.502, 8.072, 11.173], [3.432, 5.244, 11.324], [7.326, 4.858, 10.382], [5.439, 8.671, 7.584], [10.352, 9.767, 11.907], [3.94, 5.146, 5.062], [1.858, 6.798, 5.471], [3.253, 5.286, 9.711], [4.308, 0.776, 5.76], [6.24, 6.022, 10.696], [1.04, 8.821, 11.283], [6.03, 9.64, 8.734], [7.02, 7.79, 5.677], [5.954, 10.113, 12.231], [3.86, 1.184, 11.721], [7.302, 1.797, 8.146], [9.452, 8.497, 9.785], [4.41, 7.724, 5.316], [0.564, 7.515, 6.148], [8.112, 8.423, 10.781], [9.622, 7.086, 5.52], [4.414, 2.258, 5.012], [3.166, 2.34, 10.84], [9.914, 0.719, 11.29], [1.221, 1.483, 8.633], [6.127, 2.892, 8.187], [3.434, 6.524, 5.798], [5.041, 5.477, 11.681], [3.928, 3.719, 7.134], [5.436, 10.142, 5.403], [4.317, 1.161, 7.352], [8.194, 6.815, 6.271], [3.628, 3.622, 5.546], [8.135, 2.38, 6.862], [8.554, 10.468, 14.912], [0.884, 2.815, 6.13], [3.536, 6.479, 7.408], [10.139, 1.466, 8.856], [1.424, 10.497, 6.209], [8.848, 4.271, 8.375], [2.868, 0.084, 5.472], [5.616, 8.594, 5.967], [9.56, 3.39, 10.717], [0.703, 9.109, 5.89], [7.245, 7.159, 11.342], [2.968, 3.721, 11.722], [4.861, 10.205, 9.737], [10.112, 3.799, 6.041], [4.1, 2.697, 9.598], [3.82, 6.611, 8.967], [1.507, 2.741, 7.646], [5.421, 6.639, 9.409], [8.861, 9.04, 12.101], [4.618, 10.264, 11.367], [2.962, 7.846, 9.612], [2.433, 5.105, 14.842], [7.034, 7.803, 15.488], [10.081, 0.581, 23.459], [8.334, 9.965, 23.172], [4.761, 8.868, 19.253], [6.582, 9.643, 24.984], [8.332, 7.241, 22.98], [8.329, 1.992, 22.973], [10.277, 4.898, 19.554], [8.461, 0.933, 19.363], [7.816, 2.603, 16.134], [4.83, 8.495, 24.561], [10.162, 6.064, 21.282], [3.098, 4.542, 17.436], [1.33, 8.497, 24.565], [1.33, 4.718, 23.175], [9.518, 0.643, 17.283], [4.83, 9.966, 23.169], [8.33, 3.242, 24.559], [9.88, 3.416, 17.814], [8.331, 4.716, 23.172], [6.506, 5.441, 17.391], [8.38, 7.41, 20.793], [3.082, 1.95, 24.928], [3.085, 7.201, 24.937], [1.422, 3.65, 19.4], [6.581, 5.83, 23.463], [6.563, 3.464, 21.163], [10.171, 10.06, 19.788], [4.216, 6.838, 16.252], [4.828, 4.718, 23.173], [6.577, 7.202, 24.932], [6.58, 1.95, 24.926], [3.09, 8.634, 21.077], [9.033, 6.564, 16.777], [4.827, 7.242, 22.977], [4.735, 0.878, 19.325], [4.828, 1.992, 22.972], [10.077, 1.949, 24.931], [1.33, 9.967, 23.172], [3.08, 0.581, 23.457], [1.327, 7.244, 22.982], [10.07, 8.609, 21.219], [8.169, 2.24, 20.927], [8.332, 8.494, 24.563], [3.104, 4.791, 19.701], [3.079, 9.643, 24.985], [1.327, 1.994, 22.975], [4.829, 3.242, 24.558], [10.082, 9.641, 24.988], [10.078, 7.199, 24.941], [1.36, 7.488, 20.863], [10.08, 5.832, 23.466], [1.331, 2.226, 20.847], [1.329, 3.245, 24.561], [6.582, 0.579, 23.457], [3.079, 5.833, 23.465], [6.356, 10.119, 19.385], [8.705, 8.703, 19.102], [3.054, 6.096, 21.324], [6.558, 0.853, 21.244], [6.436, 4.87, 19.608], [4.863, 7.535, 20.834], [4.799, 2.231, 20.846], [6.58, 4.391, 24.986], [3.056, 0.837, 21.283], [10.078, 0.86, 21.367], [9.881, 3.357, 20.804], [6.581, 6.129, 21.291], [10.08, 4.39, 24.988], [3.027, 10.044, 19.558], [3.078, 4.391, 24.988], [7.586, 4.913, 14.839], [2.998, 9.621, 17.36], [6.529, 2.937, 14.755], [1.276, 8.876, 19.348], [7.542, 3.087, 18.904], [0.19, 9.266, 16.168], [0.432, 10.089, 13.387], [7.075, 2.934, 13.173], [6.697, 8.602, 20.813], [3.46, 8.588, 16.004], [2.594, 6.561, 11.872], [6.561, 9.798, 14.186], [4.793, 3.632, 19.34], [1.379, 6.142, 19.314], [6.824, 10.089, 17.487], [5.854, 1.347, 14.89], [8.376, 5.789, 19.438], [10.38, 0.097, 15.075], [8.545, 8.981, 16.964], [0.673, 1.562, 15.392], [4.592, 9.418, 14.962], [5.03, 4.024, 15.116], [4.793, 6.128, 19.411], [3.708, 5.093, 15.924], [2.15, 8.243, 15.011], [7.492, 6.135, 16.097], [3.093, 3.364, 21.188], [1.3, 0.858, 19.387], [8.669, 2.189, 17.704]]}, "structure_after_r2SCAN": {"cell_angstrom": [10.5, 10.5, 30.0], "elements": "O Si O O O O Si O O O Si O O Si O O Si Si Si O O Si O O O Si Si O Si O O O Si O O Si Si O O Si O Si O Si O O O O Si Si O O Si O O Si O O Si O O O O O O O Si O O O Si O O O Hf O O O O O Hf O O Hf O O Hf O O O Hf O O O Hf O O O Hf O Hf O O O O O O O O O O O Hf O O Hf Hf Hf O O Hf O O Hf Hf Hf Hf Hf Hf Hf O O O Hf Hf Hf O O O O O O Hf O O O Mo O O O O O O Mo O Gd O O O O O Mo Gd O O O O Mo O Mo O O Mo", "tags": "01001000101100110111010010110011010010011000100000010010000101110110111111221222111211221221211221211122211212222211212222212122211111112111121211111111111111111111111111111", "positions_angstrom": [[7.891, 5.193, 6.15], [9.374, 1.838, 10.221], [6.822, 0.282, 7.88], [1.609, 0.13, 7.831], [1.826, 1.724, 10.119], [0.536, 1.276, 5.709], [8.693, 3.921, 6.814], [8.406, 7.182, 7.852], [3.664, 9.029, 11.819], [0.491, 7.145, 7.744], [8.87, 4.661, 9.92], [7.849, 1.743, 9.693], [2.058, 3.404, 5.2], [9.74, 7.282, 8.79], [9.753, 6.032, 9.889], [7.104, 9.125, 9.794], [4.563, 2.6, 8.089], [2.523, 8.076, 11.187], [3.428, 5.245, 11.322], [7.321, 4.874, 10.364], [5.439, 8.671, 7.584], [10.37, 9.793, 11.921], [3.94, 5.146, 5.062], [1.858, 6.798, 5.471], [3.246, 5.289, 9.708], [4.308, 0.776, 5.76], [6.242, 6.038, 10.695], [1.076, 8.848, 11.329], [6.03, 9.64, 8.734], [7.02, 7.79, 5.677], [5.953, 10.23, 12.304], [3.82, 1.17, 11.727], [7.302, 1.797, 8.146], [9.466, 8.499, 9.787], [4.41, 7.724, 5.316], [0.564, 7.515, 6.148], [8.124, 8.437, 10.796], [9.622, 7.086, 5.52], [4.414, 2.258, 5.012], [3.154, 2.339, 10.846], [9.908, 0.733, 11.28], [1.221, 1.483, 8.633], [6.127, 2.892, 8.187], [3.434, 6.524, 5.798], [5.037, 5.482, 11.666], [3.928, 3.719, 7.134], [5.436, 10.142, 5.403], [4.317, 1.161, 7.352], [8.194, 6.815, 6.271], [3.628, 3.622, 5.546], [8.135, 2.38, 6.862], [8.684, 11.232, 14.908], [0.884, 2.815, 6.13], [3.536, 6.479, 7.408], [10.134, 1.469, 8.843], [1.424, 10.497, 6.209], [8.848, 4.271, 8.375], [2.868, 0.084, 5.472], [5.616, 8.594, 5.967], [9.553, 3.396, 10.717], [0.703, 9.109, 5.89], [7.244, 7.175, 11.333], [2.962, 3.724, 11.717], [4.884, 10.208, 9.765], [10.112, 3.799, 6.041], [4.092, 2.677, 9.597], [3.813, 6.616, 8.967], [1.507, 2.741, 7.646], [5.413, 6.648, 9.407], [8.892, 9.058, 12.102], [4.633, 10.277, 11.396], [2.953, 7.851, 9.616], [2.63, 5.992, 15.219], [7.131, 8.762, 15.789], [10.291, 1.456, 23.741], [8.543, 10.84, 23.454], [4.965, 9.742, 19.561], [6.791, 10.518, 25.266], [8.542, 8.116, 23.262], [8.539, 2.867, 23.254], [10.481, 5.77, 19.854], [8.849, 1.894, 19.598], [7.909, 3.542, 16.386], [5.04, 9.37, 24.843], [10.372, 6.936, 21.566], [3.379, 5.42, 17.757], [1.54, 9.372, 24.846], [1.539, 5.594, 23.456], [9.687, 1.659, 17.354], [5.04, 10.841, 23.451], [8.54, 4.118, 24.84], [10.028, 4.39, 18.084], [8.541, 5.591, 23.454], [6.652, 6.339, 17.688], [8.573, 8.283, 21.098], [3.292, 2.825, 25.21], [3.295, 8.076, 25.219], [1.621, 4.526, 19.705], [6.79, 6.705, 23.745], [6.786, 4.341, 21.466], [10.389, 10.92, 20.141], [4.42, 7.762, 16.525], [5.038, 5.593, 23.455], [6.787, 8.077, 25.214], [6.789, 2.826, 25.208], [3.299, 9.492, 21.382], [9.16, 7.551, 17.089], [5.036, 8.118, 23.259], [4.918, 1.746, 19.668], [5.038, 2.867, 23.254], [10.287, 2.824, 25.213], [1.54, 10.842, 23.453], [3.29, 1.456, 23.739], [1.537, 8.12, 23.264], [10.261, 9.46, 21.526], [8.391, 3.13, 21.208], [8.542, 9.37, 24.845], [3.308, 5.654, 20.007], [3.289, 10.518, 25.266], [1.537, 2.869, 23.256], [5.039, 4.118, 24.84], [10.292, 10.516, 25.27], [10.288, 8.074, 25.222], [1.566, 8.342, 21.169], [10.29, 6.708, 23.748], [1.532, 3.101, 21.144], [1.538, 4.12, 24.842], [6.792, 1.454, 23.738], [3.289, 6.708, 23.747], [6.531, 10.993, 19.727], [8.865, 9.658, 19.424], [3.257, 6.964, 21.615], [6.811, 1.729, 21.489], [6.641, 5.738, 19.908], [5.065, 8.394, 21.136], [5.01, 3.121, 21.15], [6.789, 5.266, 25.268], [3.252, 1.713, 21.591], [10.288, 1.738, 21.674], [10.088, 4.235, 21.099], [6.788, 7.002, 21.582], [10.29, 5.265, 25.27], [3.226, 10.916, 19.912], [3.288, 5.266, 25.27], [7.771, 5.923, 15.122], [3.143, 10.473, 17.712], [6.787, 3.871, 14.936], [1.477, 9.747, 19.689], [7.691, 3.937, 19.199], [0.285, 10.135, 16.311], [0.423, 10.184, 13.392], [7.506, 4.042, 13.424], [6.891, 9.458, 21.121], [3.651, 9.512, 16.335], [2.592, 6.563, 11.873], [6.609, 10.581, 14.294], [5.004, 4.508, 19.661], [1.581, 7.009, 19.613], [7.007, 11.144, 17.84], [6.094, 2.278, 14.772], [8.578, 6.666, 19.742], [10.505, 0.652, 14.921], [8.679, 9.975, 17.252], [0.849, 2.12, 14.973], [4.73, 10.462, 15.337], [5.252, 4.925, 15.372], [4.996, 6.996, 19.718], [3.963, 5.986, 16.238], [2.347, 9.167, 15.324], [7.627, 7.092, 16.408], [3.297, 4.225, 21.471], [1.506, 1.723, 19.703], [8.854, 3.108, 17.964]]}, "run_times": ["melt and quench of 2 cells with the learned potential PET-MAD, 64 runs (173 atoms): 2,677 to 6,083 s each on 4 vCPUs (AMD EPYC, Intel Xeon).", "r²SCAN relaxation in VASP, 128 runs (173 atoms): 1,698 to 10,120 s each on 16 vCPUs (AMD EPYC, Intel Xeon).", "HSE06 single point in VASP, 4 runs (173 atoms): 1,449 to 2,208 s each on 16 vCPUs (AMD EPYC, Intel Xeon)."]}